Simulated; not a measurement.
{"formula": "RbMgCrCl6", "space_group": "P312", "property": "magnetic ordering temperature, exchange couplings and magnons", "method": {"name": "r²SCAN+U+rVV10 (U = 1 eV on Cr) fit to collinear orders' energies, with a classical Monte Carlo", "program": "The DFT code and UppASD 6.0.2", "known_error": "On oxides and fluorides with a U it was mostly too low, and came within a quarter of the measured ordering temperature for 7 of 9 in our first test but only 1 of 11 in a second, where it gave 0.1 to 2 times the measured one, and it was far too high for a ferromagnetic iodide."}, "notes": ["These values belong to the calculated collinear order, which may well not be the real one, and another order would have others.", "The couplings are from the energies of collinear orders, with the relaxed crystal held. 10 runs were made, in cells of up to 36 atoms. The k-meshes have 12 to 32 points.", "The model leaves out anisotropy, which can hold a collinear order against a small gain.", "The Curie–Weiss temperature is much rougher than an ordering temperature, and can have the wrong sign where couplings compete.", "A coupling's neighbours are the number of such pairs that an atom of its first site has, on average.", "With the same couplings, quantum spins S would have mean-field and Curie–Weiss temperatures (S + 1)/S times as large as these classical ones.", "With a U the couplings and magnons may still be too strong. Classical spins order too low, which can hide that in the temperature.", "The remaining notes are on the crystal's structure and ground state.", "In our tests on five chlorides and bromides, the gap in r²SCAN with a U was up to 1.5 eV too narrow.", "r²SCAN+U+rVV10 can choose the wrong magnetic order, or give one to a crystal that really has none."], "caution": "The crystal's structure or ground state is in some doubt; see the notes after the results.", "values": {"curie_temperature_K": null, "mean_field_temperature_K": null, "curie_weiss_temperature_K": 2.0, "model_keeps_the_order": false, "magnon_bandwidth_meV": null, "mean_spins_with_what_they_induce_μB": {"Cr": 3.0}, "chief_couplings": [{"pair": "Cr–Cr", "distance_Å": 6.27, "neighbours": 6, "J_meV": 0.09}, {"pair": "Cr–Cr", "distance_Å": 7.29, "neighbours": 2, "J_meV": -0.01}]}, "structure": {"cell": {"a": 6.274, "c": 7.293}, "sites": [["Rb", "1a", 0, 0, 0], ["Mg", "1d", "1/3", "2/3", 0.5], ["Cr", "1f", "2/3", "1/3", 0.5], ["Cl", "6l", 0.3726, 0.0152, 0.3123]], "relaxed_in": "r²SCAN+U+rVV10 (U = 1 eV on Cr)", "starting_structure": "a calculated one from the Alexandria database"}, "ground_state": {"method": "r²SCAN+U+rVV10", "program": "dft", "energy_above_hull_meV_per_atom": 27, "magnetic_order": "ferromagnetic", "kind_of_order_is_decided_in_this_method": false}, "notes_on_the_results": {"notes": ["They are fitted to E = −Σ J e·e over pairs of unit vectors, so a positive J favours parallel spins. There are 2 couplings, out to 7.3 Å, which take in those of longer bonds. The fit misses the energies by 0.00 meV per spin, where those energies span 0.37 meV per spin.", "All of one atom's couplings add up to: Cr +0.51 meV.", "Cooled in UppASD, the model ends in another collinear order, 0.02 meV per spin below this order. That gain is 7.8% of the cooled state's energy. In that state the Cr–Cr pairs at 7.29 Å that are parallel in this order have a mean cosine of −1.00.", "In a classical Monte Carlo (UppASD) the cooled state orders at 1.4 K, against 2.1 K in mean field. Since that state isn't the collinear order that was calculated, neither of its temperatures is given as a value.", "The remaining notes are on the crystal's structure and ground state.", "The magnetic order is undecided, since the lowest states are too close to rank with confidence."]}, "run_times": {"this_property": ["r²SCAN+U+rVV10 single point, 8 runs (spin-polarised): from 5 s (18 atoms, 24 k-points) to 28 s (36 atoms, 15 k-points) on 16 vCPUs, summing to 2.1 min.", "r²SCAN+U+rVV10 single point, 2 runs (18 atoms, 32 k-points, spin-polarised): 27 to 30 s each on 4 vCPUs (Intel Xeon).", "UppASD, classical Heisenberg Monte Carlo temperature scan with the model's ground state (1 spin and 4 couplings per cell, supercells of some thousands of spins): 25 s on 16 vCPUs (AMD EPYC).", "Together these used 44 vCPU-minutes."]}}